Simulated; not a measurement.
{"formula": "Sr2TaN3", "space_group": "C2/c", "property": "point defect", "of": {"defect": "Ta on Sr's site", "site": ["Sr", "8f", 0.2309, 0.116, 0.4234]}, "method": {"name": "HSE06 supercell at one k-point, with the atoms held where r²SCAN left them after a search in PBEsol, and corrected for its size", "program": "VASP 6.6.1, with our DFT code for the band gap and the permittivities, and pydefect 0.10.1 for the correction", "known_error": "This sort of defect wasn't checked systematically, but donors' levels deeper than 0.1 eV were 0.3 eV from measured ones on average, and anion vacancies' 0.5 eV."}, "notes": ["Where Ta has a partly filled d or f shell, its levels are less sure, since its structures and spins come from semilocal functionals, and a hybrid too can misplace such a shell.", "Only the nearest neighbours are listed, so longer bonds may be left out.", "The remaining notes are on the crystal's structure and ground state.", "The gap in r²SCAN is typically 20 to 30% too narrow, by our tests."], "caution": "Some of these results are doubtful; see the notes after them.", "values": {"host_band_gap_eV": 3.51, "stable_charges": null, "transition_levels": [{"charges": "+3/+1", "above_valence_band_eV": null, "below_conduction_band_eV": null}, {"charges": "+1/0", "above_valence_band_eV": null, "below_conduction_band_eV": null}]}, "structure": {"cell": {"a": 6.014, "b": 11.276, "c": 12.593, "beta": 92.23}, "sites": [["Sr", "8f", 0.2309, 0.116, 0.4234], ["Sr", "8f", 0.2445, 0.2013, 0.8594], ["Ta", "8f", 0.2347, 0.4982, 0.3364], ["N", "4e", 0, 0.5822, 0.25], ["N", "4e", 0, 0.9999, 0.25], ["N", "8f", 0.1714, 0.3373, 0.3745], ["N", "8f", 0.2117, 0.0934, 0.0411]], "relaxed_in": "r²SCAN", "starting_structure": "a measured one from the Crystallography Open Database"}, "ground_state": {"method": "r²SCAN", "program": "our DFT code", "energy_above_hull_meV_per_atom": 0, "magnetic_order": "none"}, "notes_on_the_results": {"notes": ["Charges from +3 to −1 were calculated, in a supercell of 72 atoms whose images lie 10.6 Å apart. There, at one mean-value k-point, away from Γ, VASP relaxed 23 defect structures with PBEsol, and then, with r²SCAN, the best at each charge that the defect held. A relaxation stops, often at its first step in the second functional, once it is predicted to gain under 4 meV more in the first or 8 meV in the second, and that gain is counted. One that runs out of steps may have up to 50 meV left. The size correction (after Kumagai and Oba) uses a static permittivity of 12.4 to 15.8 by axis. Of two sites it is on the one that is lowest at a charge of +3, by 0.93 eV in PBEsol. Its other charges were started only there, and on another site its levels may differ.", "VASP then ran HSE06 on four of the defect's structures and on the perfect cell, with the atoms held. Those are the states that were stable in r²SCAN or might become so, with any other spin that lay lowest in PBEsol but that neither of the two could hold, and the hybrid hasn't tested any other charge. The valence-band top is the perfect cell's highest level, moved by r²SCAN's step from its k-point to the true top, and the gap of 3.5 eV is HSE06's by our DFT code. These values leave out spin–orbit coupling, which hardly changes the ground state's gap.", "As the Fermi level rises through the gap, the defect's charge seems to go from +3 to +1, then 0. (+3/+1) isn't settled: at a charge of +2, the search for a trapped electron found only one that has at most a quarter of its orbital on any one atom, and whose depth this method can't give. Such a carrier can still be a small polaron that one atom shares with its neighbours. By r²SCAN or r²SCAN+rVV10, with the self-interaction taken out, most that we examined had over two thirds of their orbital on seven atoms. Whatever that state's energy, the charges +3 and +1 cross 2.23 eV above the valence-band top and 1.28 eV below the conduction-band bottom. The charge of +1 may not be stable at all, since the state at a charge of +2 may lie lower. (+1/0) isn't settled, and came out 2.85 eV above the valence-band top and 0.66 eV below the conduction-band bottom. No negative state was found to be stable in the gap (though the crossing (0/−1) lies only 0.08 eV inside the conduction band).", "Counting from the valence-band top, the study from r²SCAN's energies, in the same gap, has (+3/+1) unsettled at 2.22 eV; (+1/0) at 2.79 eV. Not all of that study's levels are settled.", "At a charge of +3, it has 4 N at 1.95 to 2.05 Å, where Sr had 6 N at 2.59 to 2.86 Å (of which 2 N are now 3.20 to 3.65 Å away), and lies 0.4 Å off the site, and one N atom has moved 1.2 Å towards the defect's site. At a charge of +1, it has 4 N at 1.96 to 1.99 Å, where Sr had 6 N at 2.59 to 2.86 Å (of which 2 N are now 3.24 to 3.43 Å away), and lies 0.4 Å off the site, and one N atom has moved 1.5 Å towards the defect's site. At a charge of 0, with one unpaired electron and 38% of the atoms' spin on one Ta, it has 4 N at 1.96 to 2.00 Å, where Sr had 6 N at 2.59 to 2.86 Å (of which 2 N are now 3.24 to 3.42 Å away), and lies 0.4 Å off the site, and one N atom has moved 1.5 Å towards the defect's site.", "HSE06 often makes so wide a gap too narrow, by a few tenths of an eV or, in the widest, by over 2 eV, so levels may lie further from one edge or both than is given, and one just inside the true gap may be missed.", "The remaining notes are on the crystal's structure and ground state.", "An estimate puts this formula's other structure higher. It rests on a stored DFT result in our DFT code's r²SCAN+rVV10, shifted by a fit to the scale of our DFT code's r²SCAN. Only the shift depends on a structure that a learned potential relaxed."]}, "run_times": {"this_property": ["Our DFT code, r²SCAN single point (24 atoms, 24 k-points): 18 s on 4 vCPUs (AMD EPYC).", "Our DFT code, HSE06 single point with band energies (24 atoms, 24 k-points, bands at 6 k-points): 3.8 min on 16 vCPUs (AMD EPYC).", "Our DFT code, r²SCAN single point with band energies (24 atoms, 50 k-points, bands at 4 k-points): 10 s on 16 vCPUs (AMD EPYC).", "Our DFT code, r²SCAN DFPT Γ-point phonons, permittivity and Born charges with their ground state (24 atoms, 40 k-points, further k-points of its own for the field's response): 67 s on 16 vCPUs (AMD EPYC).", "pydefect, finite-size charge corrections, 35 runs: 2 to 4 s each on 4 vCPUs, summing to 90 s.", "Its runs, timed or not, include those on the perfect crystal, and the semilocal search for the defect's structures."]}}